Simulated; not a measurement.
{"subject": "ZnSe with Al on 1.56% of the Zn sites (3.4×10²⁰ cm⁻³)", "series": ["Dopants on 1.56% of the Zn sites of ZnSe (3.4×10²⁰ cm⁻³)", "Al on Zn in ZnSe"], "host": {"name": "ZnSe", "space_group": "F-43m", "conventional_vectors_ang": {"a": [5.667, 0.0, 0.0], "b": [0.0, 5.667, 0.0], "c": [0.0, 0.0, 5.667]}, "about": "Its lattice was relaxed beforehand in our DFT code, with r²SCAN.", "conduction_edge_at": "Γ", "valence_edge_at": "Γ"}, "cell": {"about": "One neutral dopant in a periodic cell with the undoped lattice, so the dopants form an ordered array, all of them substitutional, with no pairs, clusters or compensating defects. It doesn't show whether so much can be dissolved, or how much of it would be active in a real sample. In particular, one neutral dopant can't form a negative DX centre by taking another's electron.", "formula": "Zn63Se64Al", "nearest_dopants_apart_ang": 16.0, "vectors_ang": [[0.0, 11.333, 11.333], [11.333, 0.0, 11.333], [11.333, 11.333, 0.0]]}, "structure": {"method": "r²SCAN in VASP 6.6.1 (our patched build), on a k-mesh of 3×3×3, through Γ, with our own optimiser. PBEsol first relaxed 6 starts with no symmetry in a cell of 64 atoms: the dopant on its site, with its neighbours moved out or in, with a bond broken in either of two ways, and shaken. r²SCAN then relaxed the lowest few there, each with the symmetry that it nearly had, and the best once more with no symmetry and a bond stretched. The lowest, and up to three others that might be lower at this concentration, were then relaxed in this cell. A form with less symmetry is taken only if it's lower by about 0.03 eV. In r²SCAN, a dopant whose valence differs from the replaced atom's began with a moment, and unless one is given lost it, or was lower without it. A hybrid's own relaxation, which wasn't run, might trap a carrier that this leaves free.", "site": "Zn site, beside 4 Se", "point_group": "-43m", "keeps_the_site's_symmetry": true, "dopant's_move_ang": 0.0, "bonds_ang": ["Se 2.417", "Se 2.417", "Se 2.417", "Se 2.417"], "the_replaced_atom's_bonds_ang": ["Se 2.454", "Se 2.454", "Se 2.454", "Se 2.454"], "atoms_near_the_dopant_ang": ["Al 0.000 0.000 0.000", "Se 1.396 -1.396 -1.396", "Se -1.396 -1.396 1.396", "Se 1.396 1.396 1.396", "Se -1.396 1.396 -1.396", "Zn 2.855 2.855 -0.034", "Zn -2.855 -2.855 -0.034", "Zn 2.855 -0.034 2.855", "Zn 0.034 -2.855 2.855", "Zn -2.855 -0.034 -2.855", "Zn 0.034 2.855 -2.855", "Zn -0.034 2.855 2.855", "Zn -2.855 0.034 2.855", "Zn -2.855 2.855 0.034", "Zn -0.034 -2.855 -2.855", "Zn 2.855 0.034 -2.855", "Zn 2.855 -2.855 0.034"]}, "lattice_strain": {"method": "r²SCAN in VASP 6.6.1 (our patched build): the doped cell's stress, less the undoped cell's and corrected for the plane waves' cutoff and the forces left on its atoms, over the host's stiffness. This is the strain that would free the cell, to first order, averaged over the dopant's orientations. It includes the free carriers' own effect. The bands below are at the undoped lattice, and the gap's further change is the undoped host's under this strain, in r²SCAN.", "known_error": "Against measured lattices, for 17 dopants in Si, Ge, diamond, GaAs, GaSb and two oxides, the median error in the strain over the dopants' density was 0.25 Å³, or 9%, with every sign right, which passed our check. In those oxides, Nb's in SrTiO₃ was 1% too large, and Sn's in In₂O₃ 37% too small. It has no layered host.", "mean_linear_strain_percent": 0.156, "linear_strain_over_the_dopants'_density_ang3": 4.53, "gap's_further_change_eV": -0.02}, "bands": {"method": "Each method is a self-consistent run in VASP 6.6.1 (our patched build) on the structure above, with a Gaussian smearing of 0.08 eV and no spin–orbit coupling. Our own script unfolds its orbitals by projecting them on the host's Bloch states. A doped cell's band edge is where most of the weight of the host's edge state has gone, so the dopant's own states may lie in the gap beyond it. Where the dopant splits degenerate states, an edge or valley is the mean of those that fold onto one k-point of the cell. Changes are from the same cell with no dopant, and an edge's own shift is against the mean potential at the cores of the host's atoms beyond the dopant's neighbours. A share on an atom is that of the weight within all the atoms' spheres. Carriers count as free where over half of their orbital (or 35%, if that gives a whole number of them) lies on the host's few states nearest the edge, or nearly all on its nearest dozen, and the edge itself holds some. Two filled orbitals that share one such state evenly count as one. The plane waves reach 430 eV, with the PAW files Al_GW, Se_GW and Zn_GW. The undoped host's Fermi surface for that many carriers comes from fine k-meshes of its primitive cell, in the same method, at 0 K, and gives the rigid bands' values. The unfolded band's shift and slope at one pair of k-points then give the values with the dopant, and those with the same carriers in a uniform background in its place. Those points lie away from the array's Bragg planes, on HSE06's surface for the nearest of 0.5, 1, 2 or 3 carriers in the cell. An ordered array also slows an orbital just by mixing in the host's states that it folds nearby, as a random alloy wouldn't. So the slope is divided by that which the same mixture of up to 14 of the nearest would have in the rigid bands. The Fermi level and the edges keep the array's repulsion between those states, except among nearly level ones, whose mean is taken. The optical mass is ne²/ε₀ωp², with ωp unscreened, so a measured plasma edge lies lower by about √ε∞. It has no enhancement by phonons. None of these functionals has the carriers' dynamical screening, which narrows a real doped crystal's gap, and only the hybrid has part of their exchange. The absorption edge is the lowest vertical transition that the carriers don't block, whether or not it's allowed, with no excitons or band tails. The band that holds no carriers is taken to shift as its edge does. The array folds host states near the conduction edge onto each other, and the dopant's self-consistent potential mixes them. The scattering potential is the root-mean-square matrix element between those that first become nearly level, about 0.94 eV from the edge and 0.48 Å⁻¹ apart, times the cell's volume. Where a second band is nearly level at the same wavevector, the mean includes the element with it too, which may be zero by symmetry. In the Born approximation the rate of scattering between them goes as its square. It isn't a mobility, and says nothing of scattering between other states. It's left out where the dopant mixes them strongly with further levels.", "known_error": "The masses missed our check against measured plasma energies: for 10 pairs of host and dopant, HSE06's median error was 32%, and the meta-GGAs' 19 to 34%. In HSE06, Mo in In₂O₃ got no mass, and counts as a miss. P in Ge was within 1%, Sn in In₂O₃ about 10% too light, C in GaAs 45% too heavy, and Nb in SrTiO₃ 65% too light. Two labs' masses for Al in ZnO themselves differ by a factor of 1.8. The rise of the absorption edge, or of the Fermi level over the valence edge, missed our check: for 10 donors in oxides and GaN, HSE06's was always above the measured one, by a median of 0.24 eV, or 82%, and the meta-GGAs' by 0.23 to 0.29 eV. It had the right order in 39 of the 41 pairs of one lab's samples that differ by over 0.05 eV. The gap's narrowing by carriers missed our check: for Si in β-Ga₂O₃ and Zn in GaAs, HSE06 gave only about 12% of that inferred from measurements, and the meta-GGAs about 5%. In our tests on F in ZnO and Al in Si, a cutoff of 620 eV with finer grids moved the meta-GGAs' change of gap, Fermi level and mass by at most 1%. For Al in 54 atoms of Si, a finer k-mesh moved HSE06's by 3%, 1% and under 1%. The array's shape matters. For 147 dopants in two shapes of cell, scaled to one concentration, r²SCAN's change of gap differed by a median of 0.012 eV (28% of it), and for one in ten by over 0.04 eV, or more than its own size. Between two shapes of cell, for 120 donors and acceptors in r²SCAN, the dopant's effect on the Fermi level differed by a median of 0.006 eV (2% of its depth), and for one in ten by over 0.04 eV (9%). Its effect on the mass differed by under 4% of the mass for nine in ten.", "r²SCAN, a meta-GGA": {"k_mesh": "3×3×3, through Γ", "spin": "It was run without spin.", "outcome": "Each dopant gives 1 free electron to the host's conduction band, or 3.4×10²⁰ cm⁻³.", "undoped_gap_eV": 1.85, "gap_change_eV": -0.012, "conduction_edge": {"shift_eV": -0.037, "weight_kept_percent": 99, "on_the_dopant_percent": 1.0}, "valence_edge": {"shift_eV": -0.025, "weight_kept_percent": 97, "on_the_dopant_percent": 0.0}, "free_electrons": {"with_the_dopant": {"fermi_level_above_the_conduction_edge_eV": 0.87, "fermi_level_above_the_valence_edge_eV": 2.709, "absorption_edge's_rise_eV": 0.918, "optical_mass_in_electron_masses": 0.3, "unscreened_plasma_energy_eV": 1.26}, "undoped_in_a_uniform_background": {"gap_change_eV": -0.008, "fermi_level_above_the_conduction_edge_eV": 0.878, "absorption_edge's_rise_eV": 0.93, "optical_mass_in_electron_masses": 0.299, "unscreened_plasma_energy_eV": 1.26}, "undoped_with_rigid_bands": {"fermi_level_above_the_conduction_edge_eV": 0.876, "absorption_edge's_rise_eV": 0.936, "optical_mass_in_electron_masses": 0.299, "unscreened_plasma_energy_eV": 1.26, "states_at_the_fermi_level_per_eV_cm3": 8.8e+20}, "rigid_bands'_change_with_spin_orbit_coupling": {"fermi_level's_depth_eV": 0.003, "optical_mass_percent": 0}}, "band_at_the_fermi_surface": {"slope_over_the_undoped_band's": 1.0, "with_only_the_seven_nearest_put_down_to_the_array": 0.99, "with_the_array's_own_slowing": 0.99, "weight_kept_percent": 98, "on_the_dopant_percent": 1.3, "mostly_in_its_shell": "s", "on_the_replaced_atom_when_undoped_percent": 0.7}, "scattering_potential_for_electrons_eV_ang3": 82.0}, "TASK, a meta-GGA made for band gaps": {"k_mesh": "3×3×3, through Γ", "spin": "It was run without spin.", "outcome": "Each dopant gives 1 free electron to the host's conduction band, or 3.4×10²⁰ cm⁻³.", "undoped_gap_eV": 2.81, "gap_change_eV": -0.023, "conduction_edge": {"shift_eV": -0.053, "weight_kept_percent": 100, "on_the_dopant_percent": 0.9}, "valence_edge": {"shift_eV": -0.03, "weight_kept_percent": 97, "on_the_dopant_percent": 0.0}, "free_electrons": {"with_the_dopant": {"fermi_level_above_the_conduction_edge_eV": 0.763, "fermi_level_above_the_valence_edge_eV": 3.55, "absorption_edge's_rise_eV": 0.802, "optical_mass_in_electron_masses": 0.32, "unscreened_plasma_energy_eV": 1.22}, "undoped_in_a_uniform_background": {"gap_change_eV": -0.018, "fermi_level_above_the_conduction_edge_eV": 0.77, "absorption_edge's_rise_eV": 0.814, "optical_mass_in_electron_masses": 0.319, "unscreened_plasma_energy_eV": 1.22}, "undoped_with_rigid_bands": {"fermi_level_above_the_conduction_edge_eV": 0.766, "absorption_edge's_rise_eV": 0.828, "optical_mass_in_electron_masses": 0.32, "unscreened_plasma_energy_eV": 1.22, "states_at_the_fermi_level_per_eV_cm3": 9.4e+20}}, "band_at_the_fermi_surface": {"slope_over_the_undoped_band's": 1.0, "with_only_the_seven_nearest_put_down_to_the_array": 1.0, "with_the_array's_own_slowing": 0.99, "weight_kept_percent": 99, "on_the_dopant_percent": 1.0, "mostly_in_its_shell": "s", "on_the_replaced_atom_when_undoped_percent": 0.7}, "scattering_potential_for_electrons_eV_ang3": 79.0}, "LAK, a meta-GGA made for gaps and bonding": {"k_mesh": "3×3×3, through Γ", "spin": "It was run without spin.", "outcome": "Each dopant gives 1 free electron to the host's conduction band, or 3.4×10²⁰ cm⁻³.", "undoped_gap_eV": 2.322, "gap_change_eV": -0.011, "conduction_edge": {"shift_eV": -0.036, "weight_kept_percent": 99, "on_the_dopant_percent": 1.2}, "valence_edge": {"shift_eV": -0.025, "weight_kept_percent": 97, "on_the_dopant_percent": 0.0}, "free_electrons": {"with_the_dopant": {"fermi_level_above_the_conduction_edge_eV": 0.795, "fermi_level_above_the_valence_edge_eV": 3.106, "absorption_edge's_rise_eV": 0.843, "optical_mass_in_electron_masses": 0.313, "unscreened_plasma_energy_eV": 1.23}, "undoped_in_a_uniform_background": {"gap_change_eV": -0.003, "fermi_level_above_the_conduction_edge_eV": 0.803, "absorption_edge's_rise_eV": 0.86, "optical_mass_in_electron_masses": 0.311, "unscreened_plasma_energy_eV": 1.23}, "undoped_with_rigid_bands": {"fermi_level_above_the_conduction_edge_eV": 0.802, "absorption_edge's_rise_eV": 0.862, "optical_mass_in_electron_masses": 0.311, "unscreened_plasma_energy_eV": 1.23, "states_at_the_fermi_level_per_eV_cm3": 9.2e+20}}, "band_at_the_fermi_surface": {"slope_over_the_undoped_band's": 1.0, "with_only_the_seven_nearest_put_down_to_the_array": 0.99, "with_the_array's_own_slowing": 0.99, "weight_kept_percent": 98, "on_the_dopant_percent": 1.6, "mostly_in_its_shell": "s", "on_the_replaced_atom_when_undoped_percent": 0.7}, "scattering_potential_for_electrons_eV_ang3": 100.0}, "no_result": {"HSE06": "It wasn't run in this cell."}, "agreement": "The methods agree on the number of free carriers. At the undoped lattice the gap narrows in r²SCAN, TASK and LAK. Against the rigid bands', the optical mass changes by no more than 8% in r²SCAN, TASK and LAK."}, "run_times": ["PBEsol relaxation of a doped cell in VASP, 6 runs (64 atoms): 509 to 1,011 s each on 8 vCPUs (AMD EPYC, Intel Xeon).", "r²SCAN relaxation of a doped cell in VASP, 3 runs (64 to 128 atoms): 1,395 to 6,563 s each on 32 vCPUs (AMD EPYC, Intel Xeon).", "r²SCAN bands of the doped cell in VASP (128 atoms): 2,826 s on 32 vCPUs (Intel Xeon).", "r²SCAN bands of the undoped cell in VASP (128 atoms): 2,901 s on 32 vCPUs (AMD EPYC).", "r²SCAN bands of the undoped cell with carriers in a uniform background in VASP (128 atoms): 3,116 s on 32 vCPUs (AMD EPYC).", "TASK bands of the doped cell in VASP (128 atoms): 2,918 s on 32 vCPUs (Intel Xeon).", "TASK bands of the undoped cell in VASP (128 atoms): 5,448 s on 32 vCPUs (AMD EPYC).", "TASK bands of the undoped cell with carriers in a uniform background in VASP (128 atoms): 2,562 s on 32 vCPUs (AMD EPYC).", "LAK bands of the doped cell in VASP (128 atoms): 2,699 s on 32 vCPUs (AMD EPYC).", "LAK bands of the undoped cell in VASP (128 atoms): 1,600 s on 32 vCPUs (AMD EPYC).", "LAK bands of the undoped cell with carriers in a uniform background in VASP (128 atoms): 2,181 s on 32 vCPUs (Intel Xeon).", "r²SCAN stress of the doped cell in VASP (128 atoms): 3,710 s on 32 vCPUs (AMD EPYC).", "r²SCAN stress of the undoped cell in VASP (128 atoms): 3,725 s on 32 vCPUs (AMD EPYC)."]}